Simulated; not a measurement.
{"formula": "K2Ca2BiP", "space_group": "P4mm", "property": "refractive index and optical absorption", "method": {"name": "r²SCAN with spin–orbit coupling, by independent particles, with the shift that would give HSE06's gap without the coupling, and without excitons, local fields or phonons", "program": "dft", "known_error": "In our tests it missed 15 measured gaps of compounds of Tl, Pb or Bi by 0.4 eV on average, mostly too low, and eight refractive indices were 4% too high."}, "notes": ["Each transition is smeared by 0.1 eV, which limits how well an onset is placed.", "The remaining notes are on the crystal's structure and ground state.", "Without spin–orbit coupling, the gap in r²SCAN+rVV10 of a compound of Pb, Bi or Po can be far wider than the real one, as it is in PbTe and Bi₂Te₃.", "With spin–orbit coupling a gap in r²SCAN+rVV10 is usually too narrow, so it needn't be nearer the real one than the gap without."], "caution": "Some of these results are doubtful; see the notes after them.", "structure": {"cell": {"a": 5.155, "c": 7.962}, "sites": [["K", "1a", 0, 0, 0], ["K", "1b", 0.5, 0.5, 0.256], ["Ca", "2c", 0.5, 0, 0.6556], ["Bi", "1a", 0, 0, 0.4255], ["P", "1b", 0.5, 0.5, 0.8239]], "relaxed_in": "r²SCAN+rVV10", "starting_structure": "a calculated one from the Open Quantum Materials Database"}, "values": {"refractive_index_at_long_wavelengths": 2.51, "electronic_permittivity": 6.3, "refractive_index_at_589_nm": 3.06, "refractive_index_at_589_nm_by_polarisation": {"across c": 3.02, "along c": 3.14}, "birefringence_at_long_wavelengths": 0.018, "birefringence_at_589_nm": 0.12, "abbe_number": null, "onset_of_direct_absorption_at_1_per_μm_eV": 1.58, "onset_above_band_gap_eV": 0.29, "onset_of_direct_absorption_at_10_per_μm_eV": 2.33, "direct_absorption_at_589_nm_per_μm": 5.4, "efficiency_of_an_ideal_solar_cell_0.5_μm_thick_by_direct_absorption_percent": 25.9}, "ground_state": {"method": "r²SCAN+rVV10", "program": "dft", "energy_above_hull_meV_per_atom": 50, "magnetic_order": "none"}, "notes_on_the_results": {"notes": ["Every transition is moved up by 0.08 eV, which without the coupling would make the least direct gap 1.73 eV, as in HSE06. The coupling narrows r²SCAN's least direct gap by 0.42 eV, to 1.22 eV, which the shift makes 1.31 eV. It narrows r²SCAN's band gap by 0.38 eV, and the same change turns the 1.66 eV in HSE06 into 1.29 eV.", "Some polarisation reaches 1 per μm at 1.42 eV, and at 1.80 eV all of them do, a spread of 0.37 eV. By axis, it is first reached at 1.42 eV across c and 1.80 eV along c.", "Up to 8 eV, the mean ε₂, smoothed by 0.1 eV, has a peak of 9.7 at 4.0 eV.", "Light of 589 nm lies above the direct gap, so the index there is the real part of a complex one, which we haven't tested and which can change fast with the wavelength. The mean index rises by 0.2884 from 656 to 486 nm, for an Abbe number of 7.1, which doesn't count, since the crystal absorbs at or near those wavelengths.", "Sunlight (AM1.5G) offers 36.1 mA/cm² above the band gap of 1.29 eV, of which a film 500 nm thick on a mirror, with no reflection at its front, absorbs 28.6. With only the radiative loss of a perfect absorber with that gap, a film's efficiency would be 25.9%.", "Without the coupling, by the same functional and shift, absorption would reach 1 per μm at 1.82 eV, which is 0.16 eV above its band gap of 1.66 eV; the spread between polarisations would be 0.31 eV; at 589 nm the absorption would be 2.1 per μm and the index 3.00; a film's efficiency would be 23.5%."]}, "run_times": {"this_property": ["r²SCAN single point, 2 runs (6 atoms): 12 s (75 k-points) and 21 s (245 k-points) on 4 vCPUs (Intel Xeon).", "r²SCAN single point with band energies, 2 runs (6 atoms, 75 k-points): 16 s (bands at 7 k-points) and 25 s (bands at 40 k-points) on 4 vCPUs (Intel Xeon).", "HSE06 single point with band energies (6 atoms, 75 k-points, bands at 4 k-points): 18 s on 16 vCPUs (Intel Xeon).", "r²SCAN+SOC single point with band energies (6 atoms, 75 k-points, with a search for the band edges over many further k-points): 10 s on 16 vCPUs (Intel Xeon).", "r²SCAN+SOC single point with independent-particle optics (6 atoms, 72 k-points, 9,000-point k-mesh for the optics, 152 bands): 7.0 min on 16 vCPUs (Intel Xeon).", "r²SCAN single point with independent-particle optics (6 atoms, 72 k-points, 9,000-point k-mesh for the optics, 76 bands): 1.8 min on 16 vCPUs (Intel Xeon).", "r²SCAN single point with independent-particle optics (6 atoms, 72 k-points, 76 bands, k·p interpolation between the k-points): 65 s on 4 vCPUs (Intel Xeon).", "Together these used 2.6 vCPU-hours."]}}